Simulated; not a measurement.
{"formula": "EuY3", "space_group": "Imm2", "property": "Mössbauer parameters", "of": {"nucleus": "151Eu"}, "method": {"name": "r²SCAN", "program": "dft", "known_error": "In our tests its isomer shifts missed 26 measured ones by 1.3 mm/s on average, of a range of 14."}, "notes": ["The parameters are for atoms at rest. Velocities are for the γ ray of 21.54 keV. The coupling is eQVzz, for the ground level's tabulated quadrupole moment Q of +903 mb (Stone, IAEA, INDC(NDS)-0833, 2021).", "The isomer shift is against EuF₃, from the density at the nucleus by a straight line that is fitted to the measured shifts of 26 sites. It spreads the shifts of Eu(II) about half as widely again as they are measured. For Eu(III) it has held only in oxides and a fluoride. Beside Cl and Br, r²SCAN left that ion partly divalent, and its shift 4 mm/s too low. We haven't compared this nucleus's calculated couplings with measured ones.", "Spin–orbit coupling is left out, which can move the gradients at and beside Eu. In our tests it moved some heavy elements' by next to nothing, and Bi's in Bi₂Se₃ by over half.", "The gradients are those of the magnetic state, whose order, uneven filling of the orbitals or slight distortion can give a site a gradient or an asymmetry that the structure's symmetry forbids.", "In a metal, Eu that is really trivalent or of intermediate valence can come out too nearly divalent, with a shift that is several mm/s too low.", "Where the asymmetry is near 1, the signs and Vzz's axis say little.", "The remaining notes are on the crystal's structure and ground state.", "r²SCAN puts Eu's filled 4f levels too high, which narrows the gap of a compound of divalent Eu or closes it, and its volume can be 5% too small.", "r²SCAN can give a metal moments that are too large, or that the real one lacks, and can choose the wrong order."], "caution": "The crystal's structure or ground state is in some doubt; see the notes after the results.", "structure": {"cell": {"a": 3.687, "b": 11.792, "c": 6.419}, "sites": [["Eu", "2a", 0, 0, 0], ["Y", "2b", 0, 0.5, -0.0009], ["Y", "4d", 0, 0.2484, 0.3322]], "relaxed_in": "r²SCAN", "starting_structure": "a calculated one from the Alexandria database"}, "values": {"sites": {"Eu": {"isomer_shift_mm_per_s": -3.6, "quadrupole_coupling_mm_per_s": 5.19, "Vzz_1e21_V_per_m2": 4.13, "asymmetry": 0.96, "Vzz_axis": "along b"}}}, "ground_state": {"method": "r²SCAN", "program": "dft", "energy_above_hull_meV_per_atom": 26, "magnetic_order": "antiferromagnetic"}, "notes_on_the_results": {"notes": ["No hyperfine field is given, since in our tests at Eu and Gd its contact part was 3 to 8 times the whole measured field.", "The remaining notes are on the crystal's structure and ground state.", "Learned potentials relaxed some other structures of this formula and put them higher, and DFT didn't calculate them, so one may still be lower.", "In its magnetic order, a distortion shifts atoms by up to 0.03 Å, which is averaged out in the structure that is given."]}, "run_times": {"this_property": ["r²SCAN single point with electric field gradients, 2 runs (8 atoms, spin-polarised): 2.6 min (672 k-points) and 5.5 min (1,440 k-points) on 16 vCPUs (Intel Xeon)."]}}